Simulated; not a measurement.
{"formula": "La8RhIr3Au4", "space_group": "R-3m", "property": "Bader charges", "method": {"name": "r²SCAN, with Bader's analysis of the density", "program": "our DFT code", "known_error": "In our tests on over 100 crystals, our DFT code's and VASP's mean charges of an element differed by 0.01 e in the median, and by about 0.3 e at most, in perchlorates, where our DFT code's match a calculation with all the electrons."}, "notes": ["A Bader charge is not an oxidation state: in a salt it's usually smaller, and in an alloy it also counts how the atoms share the space.", "Our own script averages the atoms' charges, and gives any maximum of the density on a bond between two like atoms of a non-metal or metalloid to those atoms.", "Electrons between the atoms, as in an electride, count as an atom's unless the density has a maximum there.", "The values leave out spin–orbit coupling."], "values": {"mean_charges_e": {"La": 1.46, "Rh": -1.61, "Ir": -1.8, "Au": -1.18}, "mean_basin_volumes_Å3": {"La": 22.7, "Rh": 30.2, "Ir": 31.9, "Au": 34.8}}, "structure": {"cell": {"a": 8.462, "c": 21.608}, "sites": [["La", "6c", 0, 0, 0.2609], ["La", "18h", 0.1661, 0.8339, 0.5941], ["Rh", "3a", 0, 0, 0], ["Ir", "9e", 0.5, 0, 0], ["Au", "3b", 0, 0, 0.5], ["Au", "9d", 0.5, 0, 0.5]], "relaxed_in": "r²SCAN", "starting_structure": "a calculated one from the Alexandria database"}, "ground_state": {"method": "r²SCAN", "program": "our DFT code", "energy_above_hull_meV_per_atom": 39, "magnetic_order": "none"}, "run_times": {"this_property": ["Our DFT code, r²SCAN single point with Bader charges (16 atoms, 8×8×8 k-mesh): 32 s on 16 vCPUs (Intel Xeon)."]}}